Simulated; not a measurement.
{"formula": "W2MoSe4S2", "space_group": "P3m1", "property": "dielectric response", "method": {"name": "r²SCAN perturbation theory for the field, and r²SCAN+rVV10 finite displacements for the vibrations, at 0 K", "program": "dft", "known_error": "In our tests against measurements, in r²SCAN, electronic permittivities over 5, in transition metals' compounds, were typically 16% too high (12 crystals), and static ones under 20 in those compounds were 13% off (10, mostly measured at room temperature)."}, "notes": ["In our tests on crystals that have gaps under 1.5 eV and no Pb or Bi, the electronic permittivity was up to 40% off.", "The indices and the reflectance, at normal incidence, hold well below the gap and above the vibrations, and the polarisability is by Clausius and Mossotti's relation. A single permittivity is a mean over directions, and the single index and the reflectance follow from the mean electronic permittivity. The principal indices are listed lowest first, and the birefringence is their spread.", "Tensors have x along a and y in the plane of a and b, and a Born tensor is that of the atom at its site's listed position, with a row for each direction of the field. An element's sites are numbered in the structure's order.", "The listed frequencies are harmonic, at Γ and transverse, with each degenerate set given once. Stability away from Γ wasn't calculated.", "The values leave out spin–orbit coupling.", "The remaining notes are on the crystal's structure and ground state.", "With spin–orbit coupling a gap in r²SCAN+rVV10 is usually too narrow, so it needn't be nearer the real one than the gap without."], "caution": "Some of these results are doubtful; see the notes after them.", "values": {"static_permittivity": 11.4, "electronic_permittivity": 11.2, "ionic_permittivity": 0.15, "refractive_index": 3.35, "principal_refractive_indices": [2.316, 3.767, 3.767], "birefringence": 1.451, "reflectance_below_the_gap": 0.292, "electronic_polarisability_Å3_per_formula_unit": 33.8, "static_permittivity_tensor": [[14.4, 0, 0], [0, 14.4, 0], [0, 0, 5.38]], "electronic_permittivity_tensor": [[14.2, 0, 0], [0, 14.2, 0], [0, 0, 5.36]], "born_charges_e": [{"site": "W1", "mean": -0.32, "tensor": [[-0.33, 0, 0], [0, -0.33, 0], [0, 0, -0.32]]}, {"site": "W2", "mean": -0.91, "tensor": [[-1.13, 0, 0], [0, -1.13, 0], [0, 0, -0.47]]}, {"site": "Mo", "mean": -1.29, "tensor": [[-1.67, 0, 0], [0, -1.67, 0], [0, 0, -0.53]]}, {"site": "Se1", "mean": 0.44, "tensor": [[0.56, 0, 0], [0, 0.56, 0], [0, 0, 0.21]]}, {"site": "Se2", "mean": 0.45, "tensor": [[0.56, 0, 0], [0, 0.56, 0], [0, 0, 0.23]]}, {"site": "Se3", "mean": 0.65, "tensor": [[0.83, 0, 0], [0, 0.83, 0], [0, 0, 0.28]]}, {"site": "Se4", "mean": 0.64, "tensor": [[0.83, 0, 0], [0, 0.83, 0], [0, 0, 0.26]]}, {"site": "S1", "mean": 0.18, "tensor": [[0.17, 0, 0], [0, 0.17, 0], [0, 0, 0.2]]}, {"site": "S2", "mean": 0.16, "tensor": [[0.17, 0, 0], [0, 0.17, 0], [0, 0, 0.14]]}], "infrared_active_frequencies_cm-1": [5, 20, 33, 34, 170, 177, 246, 251, 254, 287, 291, 313, 342, 359, 419, 425], "permittivity_that_each_adds": [0.0, 0.0, 0.0, 0.0, 0.0, 0.0, 0.0, 0.04, 0.0, 0.0, 0.1, 0.0, 0.0, 0.0, 0.0, 0.0], "other_optical_frequencies_cm-1": [], "highest_polar_longitudinal_frequency_cm-1": 426}, "structure": {"cell": {"a": 3.254, "c": 19.984}, "sites": [["W", "1a", 0, 0, 0], ["W", "1b", "1/3", "2/3", 0.32], ["Mo", "1a", 0, 0, 0.6505], ["Se", "1a", 0, 0, 0.2358], ["Se", "1a", 0, 0, 0.4042], ["Se", "1b", "1/3", "2/3", 0.5667], ["Se", "1b", "1/3", "2/3", 0.7344], ["S", "1b", "1/3", "2/3", 0.0768], ["S", "1b", "1/3", "2/3", 0.9232]], "relaxed_in": "r²SCAN+rVV10", "starting_structure": "a calculated one from the Alexandria database"}, "ground_state": {"method": "r²SCAN+rVV10", "program": "dft", "energy_above_hull_meV_per_atom": 21, "magnetic_order": "none"}, "notes_on_the_results": {"notes": ["The least direct gap is only 0.89 eV in r²SCAN+rVV10, whose gaps are usually too narrow, so the electronic permittivity and the figures that grow with it may be too large. In our tests r²SCAN's ε∞ was 7% above measurement in GaAs, but 29% in Cu₂O, whose band edge has d states.", "Of the 0.15 that the ions add to the mean permittivity, 0.10 comes from the vibration at 291 cm⁻¹ (kinetic energy 62% Mo and 38% Se) and 0.04 from that at 251 cm⁻¹ (54% Se and 46% W). The polar vibrations' mean frequency, weighted by what each adds and taken over inverse squares, is 281 cm⁻¹. That leaves out those under 251 cm⁻¹, which together add under 0.01.", "The lowest optical vibration's kinetic energy is 38% W, 31% Se, 18% Mo and 13% S, and the highest one's 75% S and 25% W.", "The lowest frequency is too near zero to tell whether the crystal would distort, since for such a vibration a real one under 20 cm⁻¹ can't be told from an imaginary one.", "In this method a strain lowers the structure's energy, so it is mechanically unstable, and these values are for it undistorted.", "The remaining notes are on the crystal's structure and ground state.", "At its size, the gap in r²SCAN+rVV10 is typically 20 to 40% too narrow, by our tests, and can be under half the real one."]}, "run_times": {"this_property": ["r²SCAN+rVV10 finite-difference Γ-point phonons with their ground state (9 atoms, 144 k-points): 76 s on 16 vCPUs (AMD EPYC).", "r²SCAN DFPT permittivity and Born charges with their ground state (9 atoms, 144 k-points, further k-points of its own for the field's response): 29 s on 16 vCPUs (AMD EPYC).", "Together these used 28 vCPU-minutes."]}}